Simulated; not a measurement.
{"defect": "a vacancy of O", "passivant": "H and F", "place": "0.2 Å into the amorphous HfO₂ from interface 1, amorphous InGa₃Zn₂O₈ under amorphous HfO₂", "stack": "amorphous HfO₂ on amorphous InGa₃Zn₂O₈", "series": ["the passivants of one O vacancy (at O113, a vacancy of O) in a stack of amorphous HfO₂ on amorphous InGa₃Zn₂O₈, by the passivant", "H and F, at the vacancy that O113 leaves in a stack of amorphous HfO₂ on amorphous InGa₃Zn₂O₈, and in stacks made from the same glass, by the channel's share of In among In and Ga"], "model": "The clean cell has 260 atoms and is 11.0 × 11.0 Å in the plane. It repeats 14 Å of amorphous InGa₃Zn₂O₈ and 12 Å of amorphous HfO₂, with no vacuum. The periodic stack has 14 Å of amorphous InGa₃Zn₂O₈ and 12 Å of amorphous HfO₂, with two abrupt interfaces and no hydrogen. Both glasses were melted and quenched together, with walls to keep their cations from mixing, on the learned potential NEP89, and then annealed on the learned potential PET-MAD, while a restraint kept the layers from polarising along the normal. This one was chosen from 8 that r²SCAN relaxed, by their energies, gaps, built-in fields and odd coordinations. It was quenched as InGaZnO₄, and Ga then replaced half of the In, evenly in depth and on the sites with fewer neighbours. r²SCAN aged it by keeping whichever of 601 local disturbances lowered it, and relaxed its atoms and its period at a fixed area. The glass rearranged on that replacement, with atoms moving by up to 2.3 Å, so a site may have other neighbours than in the InGaZnO₄ stack. It is one model of many possible local structures.", "method": "Plane-wave PAW DFT in our DFT code, with waves that fade out about a cutoff of 510 eV and end at 561, the one k-point (¼, ¼, ¼) and 0.01 eV of Gaussian smearing. The meta-GGA r²SCAN and the screened hybrid HSE06 each relaxed all the atoms, at a fixed lattice. The learned potential PET-MAD, which knows no charge, relaxed 36 starts of the bare defect and 58 with the passivant, and proposed their forms. Rough neutral single points, and then the relaxed states' orbitals, suggested which charges could be stable with the Fermi level between about 0.0 and 4.5 eV on HSE06's scale below. No charge past ±4 was tried, nor past ±2 in a cell that differs from the clean one only by an O atom or an added H. r²SCAN relaxed the likeliest forms, and any that were built by rule, with the charge +2, +1 or 0 when bare and +2 or 0 with the passivant. In each charge that the bare defect or the passivated one held, it also relaxed any new form among the lowest two that another learned potential found from those forms and 32 or more distortions. For the bare and the passivated defect that search had two rounds, whose starts and forms are counted together, repeats included. The second had more and other distortions, and handed up to twice as many forms to r²SCAN. HSE06 relaxed the lowest of them, and further starts. Each charge's lowest state was then solved again with a free spin and a search for lower electronic states. A charge counts only if it stays at the defect, and its periodic images are removed by this study's own solution of Komsa and Pasquarello's model for layered dielectrics. The single points are only of the charges that HSE06 holds. So small a cell can't show a shallow level. A layer's band edges are calculated apart, in the same functional on a k-mesh, and lined up by the potential at its inner atoms. They are the bulk material's, and lack a thin layer's confinement, though a monolayer's are those of the lone sheet. A crystal's have r²SCAN's shift from spin–orbit coupling, which nothing else has, and a glass's lie in the tails of its bands. No energy has vibrations or temperature.", "known_errors": "Against 10 measured activation energies of H₂'s reaction with dangling bonds and of the H's loss, with zero-point terms, HSE06 was 0.35 eV off on average (16% of their size). That missed our marks, but beat predicting no change between like cases. The others' mean misses were: HISS 0.36 eV (17%), r²SCAN 0.39 eV (18%). At the Si and Ge of a channel, its barriers counted from H₂ in the gas were on average 0.33 eV too low (21%), and its energies to free an H atom 0.48 eV too high (18%). Some of the measured barriers count from H₂ dissolved in the oxide, which could move that first error by 0.1 eV (6%) either way. Those are all in Si, SiGe, SiC or SiO₂, and no other material's, passivant's or step's energy was checked. r²SCAN's anharmonic X–H stretches were on average 2.6% from 12 measured ones, some of them on free surfaces. That failed our check, as it did no better between like cases than predicting no change. Against 10 measured levels of dangling bonds at Si and SiC under SiO₂, HSE06 was 0.58 eV off on average (28% of the gap). That failed our check, as it did no better between like cases than predicting no change. On Si its +1/0 levels were on average 0.31 eV too low (28%), and its 0/−1 levels 0.13 eV too high (12%). On SiC those of a C adatom over a second-layer C, which may not be the measured centre, were 2.01 eV too high (62%). Against 46 measured levels of main-group defects in bulk crystals, placed in the middle of such stacks' channels, HSE06 gave a value for 43, and was 0.13 eV off on average (7% of the gap). That missed our marks, but beat predicting no change between like cases. Against 24 measured levels of transition metals placed likewise, HSE06 was 0.18 eV off on average (13% of the gap). That passed our check. Against 9 measured levels in insulators, which are less surely assigned, HSE06 gave a value for 7, and was 0.54 eV off on average (8% of the insulator's calculated gap), mostly too low. That missed our marks, but beat predicting no change between like cases. Against 36 measured valence offsets at insulators, HSE06 was 0.73 eV off on average (36% of their size), mostly too low. That missed our marks, but beat predicting no change between like cases. HSE06's isotropic hyperfine couplings were a median of 22% from 9 measured ones. That missed our marks, but beat predicting no change between like cases. A 4×4 k-mesh moved r²SCAN's formation energies of seven defects by up to 0.03 eV (about 1%) in a stack on Si that is 12 Å wide, and a Si vacancy's by 0.18 eV (about 5%) in one of 11 Å. The search for forms had one round unless the method says two, and it can miss a lower one, above all in a glass. After one round, a harder search put some charge over 0.1 eV lower in r²SCAN in 18 of 70 random defects, by 0.55 eV on average (19% of those formation energies) and up to 1.3. After two, a third round did so in 8 of 50 others, by 0.47 eV on average (23% of those formation energies) and up to 1.0. A state with fewer than two unpaired electrons had our DFT code's light search for lower electronic states, and its standard one lowered none of 180 such states. In 139 defects, VASP's r²SCAN levels on the same structures differed by 0.02 eV on average (0.8% of the first layer's HSE06 gap). In 73 cases drawn at random, a wider search from another seed found a passivated form over 0.1 eV lower in r²SCAN for 21, by up to 3.44 eV (74% of its binding energy). In 69 cases, VASP's r²SCAN binding energy on the same structures differed by 0.03 eV on average (0.5%).", "notes": ["In HSE06 the valence band of amorphous HfO₂ reaches into the gap of amorphous InGa₃Zn₂O₈, to 0.56 eV, so a level or a Fermi level under that lies in that band.", "Bare: In HSE06's charge +2 the stack has rebonded well beyond the defect, and an atom over 5 Å away has moved by over 1 Å. Its energy and levels include that rearrangement.", "Bare: No vacancy was annealed. An ionic glass can close up around an ionised one, so charge +2 may reach lower forms, which would raise its levels. In two bulk cells of amorphous IGZO, anneals gained 0.5 to 0.9 eV, though much of that may have been the glass's own ageing.", "Bare: The defect may have further levels in its own layer's wider gap, since a charge whose orbital lies in the bands of amorphous InGa₃Zn₂O₈ can't be kept on it here.", "Bare: At a level outside the gap of amorphous InGa₃Zn₂O₈, one of the two charges would in time give its carrier to those bands. It stays at the defect here, since this thin cell's gap is wider or its own atoms hold it.", "With the passivant: Other charges were tried only in r²SCAN, which gave none that HSE06 took up. This cell can't show a shallow level.", "With the passivant: The defect may have further levels in its own layer's wider gap, since a charge whose orbital lies in the bands of amorphous InGa₃Zn₂O₈ can't be kept on it here."], "conventions": "Edges, levels and orbitals count from each functional's own valence edge of amorphous InGa₃Zn₂O₈, where that layer comes nearest to the bare defect. A built-in field makes that edge vary with depth, which moves any energy that changes the charge. A binding energy is what it takes to remove the passivant, and a reaction energy is negative where passivation gives energy off. An energy at an edge or at mid-gap has the Fermi level there in amorphous InGa₃Zn₂O₈, and each defect in its lowest held charge. Atoms keep their numbers in the clean stack, added ones follow those, and z runs across the layers. Each near atom is at its periodic image nearest the defect, so a bond may cross the cell's edge. An IAO charge is an atom's charge in our DFT code's intrinsic atomic orbitals.", "band_edges_eV": {"HSE06": {"amorphous InGa₃Zn₂O₈": {"valence": 0.0, "conduction": 2.86}, "amorphous HfO₂": {"valence": 0.56, "conduction": 6.11}}, "HISS": {"amorphous InGa₃Zn₂O₈": {"valence": 0.0, "conduction": 3.81}, "amorphous HfO₂": {"valence": 0.59, "conduction": 6.95}}, "TASK": {"amorphous InGa₃Zn₂O₈": {"valence": 0.0, "conduction": 2.71}, "amorphous HfO₂": {"valence": 0.42, "conduction": 5.74}}, "r²SCAN": {"amorphous InGa₃Zn₂O₈": {"valence": 0.0, "conduction": 1.71}, "amorphous HfO₂": {"valence": 0.45, "conduction": 4.89}}}, "binding_energy_eV": {"against a free H atom and a free F atom": {"with both in charge +2": {"HSE06": 7.27, "HISS": 7.48, "r²SCAN": 7.69}, "at the valence edge": {"HSE06": 7.27, "HISS": 7.48, "r²SCAN": 7.69}, "at mid-gap": {"HSE06": 7.27, "HISS": 7.48, "r²SCAN": 7.69}, "at the conduction edge": {"HSE06": 7.27, "HISS": 7.48, "r²SCAN": 7.69}}}, "reaction_energy_at_mid-gap_eV": {"exchanging atoms with H₂ molecules and F₂ molecules": {"HSE06": -4.23, "HISS": -4.57, "r²SCAN": -4.5}}, "effect on the gap of amorphous InGa₃Zn₂O₈": {"bare, it has the charge +2 across the gap, as a fixed charge or an ionised donor; with the passivant, it has the charge +2 across the gap, as a fixed charge or an ionised donor": ["HSE06", "HISS", "r²SCAN"]}, "lowest_held_charges_as_the_Fermi_level_rises_through_that_gap": {"bare": {"HSE06": ["+2"], "HISS": ["+2"], "TASK": ["+2"], "r²SCAN": ["+2"]}, "passivated": {"HSE06": ["+2"], "HISS": ["+2"], "r²SCAN": ["+2"]}}, "charge_transition_levels_eV": {"bare": {"+2/0": {"HSE06": 3.86, "HISS": 4.52, "TASK": 3.31, "r²SCAN": 2.97}}, "passivated": "No deep level was found."}, "agreement_of_the_functionals": {"spread_of_the_binding_energy_at_mid-gap": "0.42 eV, or 6% of HSE06's binding energy", "all_give_the_reaction_with_the_elements_one_sign": true, "all_give_one_effect_on_the_gap": true}, "bare_at_mid-gap_in_HSE06": [{"charge": "+2", "net_spin_moment_mu_B": 0, "atoms": [{"atom": "Hf144", "bonds_angstrom": {"O193": 2.007, "O128": 2.008, "O91": 2.028, "O237": 2.049, "O212": 2.17, "O195": 2.194}, "iao_charge_in_the_clean_stack": 1.48}, {"atom": "Hf178", "bonds_angstrom": {"O88": 1.937, "O193": 1.986, "O242": 2.099, "O137": 2.117, "O117": 2.19, "O97": 2.47, "O252": 2.775}, "iao_charge": 1.55, "iao_charge_in_the_clean_stack": 1.55}, {"atom": "In23", "bonds_angstrom": {"O90": 2.08, "O114": 2.09, "O259": 2.229, "O91": 2.244, "O212": 2.318, "O196": 2.356}, "iao_charge": 1.2, "iao_charge_in_the_clean_stack": 1.18}, {"atom": "Ga2", "bonds_angstrom": {"O78": 1.877, "O249": 1.9, "O90": 1.911, "O212": 1.993, "O195": 2.099}, "iao_charge": 1.08, "iao_charge_in_the_clean_stack": 1.06}, {"atom": "O91", "bonds_angstrom": {"Hf144": 2.028, "Hf147": 2.029, "In23": 2.244}, "bond_angles_degrees": [102.3, 104.1, 143.9], "iao_charge": -0.78, "iao_charge_in_the_clean_stack": -0.76}, {"atom": "O114", "bonds_angstrom": {"Ga33": 1.895, "Zn51": 1.985, "In23": 2.09}, "bond_angles_degrees": [91.7, 93.8, 104.0], "iao_charge": -0.97, "iao_charge_in_the_clean_stack": -0.94}, {"atom": "Hf161", "bonds_angstrom": {"O229": 1.989, "O137": 2.042, "O72": 2.043, "O210": 2.136, "O213": 2.144}, "iao_charge": 1.64, "iao_charge_in_the_clean_stack": 1.66}, {"atom": "Hf164", "bonds_angstrom": {"O221": 1.925, "O248": 2.014, "O198": 2.101, "O88": 2.114, "O117": 2.132, "O73": 2.461}, "iao_charge": 1.57, "iao_charge_in_the_clean_stack": 1.61}], "distances_across_the_defect_angstrom": {"Hf144–In23": 3.37, "Hf144–Hf178": 3.53, "Hf178–In23": 4.43}, "new_bonds_angstrom": {"O73–Hf164": 2.46, "Hf173–O201": 2.24, "Hf178–O242": 2.1, "Hf178–O252": 2.77}, "broken_bonds_angstrom": {"Ga2–O91": 2.72, "O114–Hf161": 2.88, "Hf164–O201": 3.55, "Hf166–O221": 3.18, "Hf172–O242": 3.23, "Hf176–O221": 3.01, "Hf179–O193": 3.75}, "largest_move_of_a_host_atom_angstrom": {"within 5 Å": 1.35, "beyond": 1.04}, "included_correction_for_periodic_images_eV": 0.07}], "passivated_in_HSE06": [{"charge": "+2", "net_spin_moment_mu_B": 0, "atoms": [{"atom": "H261", "bonds_angstrom": {"O89": 0.97}, "iao_charge": 0.39}, {"atom": "F262", "bonds_angstrom": {"Hf144": 2.191, "Hf178": 2.266}, "bond_angles_degrees": [95.7], "iao_charge": -0.52}, {"atom": "Hf144", "bonds_angstrom": {"O128": 2.039, "O91": 2.067, "O237": 2.069, "O193": 2.116, "O212": 2.172, "F262": 2.191, "O195": 2.193}, "iao_charge": 1.52, "iao_charge_in_the_clean_stack": 1.48}, {"atom": "Hf178", "bonds_angstrom": {"O88": 1.95, "O117": 2.037, "O193": 2.06, "O137": 2.068, "O97": 2.203, "F262": 2.266}, "iao_charge": 1.56, "iao_charge_in_the_clean_stack": 1.55}, {"atom": "In23", "bonds_angstrom": {"O90": 2.155, "O259": 2.16, "O114": 2.199, "O91": 2.219, "O212": 2.308, "O196": 2.382}, "iao_charge": 1.2, "iao_charge_in_the_clean_stack": 1.18}, {"atom": "Ga2", "bonds_angstrom": {"O78": 1.875, "O249": 1.896, "O90": 1.917, "O212": 1.953, "O195": 2.118}, "iao_charge": 1.08, "iao_charge_in_the_clean_stack": 1.06}, {"atom": "O91", "bonds_angstrom": {"Hf144": 2.067, "Hf147": 2.105, "In23": 2.219}, "bond_angles_degrees": [97.2, 103.6, 157.2], "iao_charge": -0.81, "iao_charge_in_the_clean_stack": -0.76}, {"atom": "O64", "bonds_angstrom": {"Hf146": 2.078, "Hf173": 2.106, "Hf159": 2.255}, "bond_angles_degrees": [99.1, 101.3, 152.0], "iao_charge": -0.8, "iao_charge_in_the_clean_stack": -0.82}], "distances_across_the_defect_angstrom": {"Hf144–In23": 3.22, "Hf144–Hf178": 3.31, "Hf178–In23": 4.29}, "new_bonds_angstrom": {"O64–Hf173": 2.11, "O89–H261": 0.97, "O136–Hf147": 2.47, "Hf144–F262": 2.19, "Hf178–F262": 2.27}, "broken_bonds_angstrom": {"Ga2–O91": 2.98, "O64–Hf180": 3.0, "O89–Hf173": 3.15}, "largest_move_of_a_host_atom_angstrom": {"within 5 Å": 0.66, "beyond": 0.61}, "included_correction_for_periodic_images_eV": 0.17, "near_atoms_angstrom": {"O91": [0.79, -0.69, -0.49], "Hf144": [0.32, 1.31, -0.28], "F262": [-1.63, 0.33, -0.47], "O193": [-0.86, 1.71, 1.43], "In23": [-0.58, -1.12, -2.18], "O128": [1.7, 1.5, 1.21], "Hf178": [-1.92, -0.03, 1.75], "O212": [0.02, 1.1, -2.42], "O97": [-0.03, -0.12, 2.88], "Hf147": [1.48, -2.59, 0.08], "H261": [2.86, -0.37, 0.79], "O195": [2.09, 2.12, -1.28], "O137": [-2.39, -1.96, 1.16], "O259": [0.02, -3.02, -1.34], "O237": [-0.37, 3.22, -0.71], "O89": [2.9, -1.24, 1.21], "Ga2": [1.88, 0.73, -2.87], "O114": [-2.51, -2.02, -1.63], "O90": [1.21, -0.99, -3.37], "Hf172": [1.86, -1.18, 3.11], "Zn57": [-2.01, 3.32, 0.37], "O117": [-3.72, 0.87, 1.49], "O78": [3.45, -0.12, -2.3], "O196": [-2.08, -0.02, -3.68], "O88": [-2.54, 0.12, 3.59], "O130": [4.29, 1.03, 0.27], "Zn51": [-3.69, -0.66, -2.55], "O249": [2.41, -4.59], "Hf174": [-5.3, -0.23, 0.98], "Hf173": [4.8, -3.58, 2.13], "Hf159": [3.68, 3.94, 4.26], "Hf146": [-4.76, 4.59, 2.2], "O64": [4.77, -5.38, 3.23]}}], "hydrogen's_vibrations_in_r²SCAN": {"charge": "+2", "stretches_with_only_that_bond's_atoms_moving_per_cm": [{"bond": "O89–H261", "length_angstrom": 0.973, "with_H": {"harmonic": 3615, "anharmonic_fundamental": 3419}, "with_D": {"harmonic": 2632, "anharmonic_fundamental": 2528}}]}, "higher_forms_with_the_passivant": {"charge +2": {"HSE06": [{"eV_higher": 0.16, "net_spin_moment_mu_B": 0, "new_bonds_angstrom": {"In23–O79": 2.46, "O64–Hf173": 2.3, "O91–H261": 0.97, "O136–Hf147": 2.26, "Hf144–F262": 2.09, "Hf178–F262": 2.27}, "broken_bonds_angstrom": {"Ga2–O91": 2.72, "In23–O91": 2.92, "O64–Hf180": 2.96}}], "r²SCAN": [{"eV_higher": 0.13, "net_spin_moment_mu_B": 0, "new_bonds_angstrom": {"In23–O79": 2.45, "In23–F262": 2.41, "O64–Hf173": 2.34, "O91–H261": 0.97, "O136–Hf147": 2.27, "Hf144–F262": 2.09, "Hf178–F262": 2.28}, "broken_bonds_angstrom": {"Ga2–O91": 2.71, "In23–O91": 2.91, "O64–Hf180": 2.91}}, {"eV_higher": 0.49, "net_spin_moment_mu_B": 0, "new_bonds_angstrom": {"O64–Hf173": 2.26, "Hf144–F262": 2.14, "Hf178–O242": 2.11, "Hf178–O252": 2.72, "Hf178–F262": 2.24, "O193–H261": 0.98}, "broken_bonds_angstrom": {"Zn57–O193": 3.02, "O89–Hf173": 3.09, "Hf172–O242": 3.3}}, {"eV_higher": 0.61, "net_spin_moment_mu_B": 0, "new_bonds_angstrom": {"Hf144–F262": 2.12, "Hf178–O242": 2.31, "Hf178–O252": 2.61, "Hf178–F262": 2.23, "O193–H261": 0.98}, "broken_bonds_angstrom": {"Zn57–O193": 2.99}}, {"eV_higher": 0.7, "net_spin_moment_mu_B": 0, "new_bonds_angstrom": {"In23–F262": 2.38, "O64–Hf173": 2.24, "O78–H261": 1.0, "Hf144–F262": 2.16, "Hf178–O242": 2.14, "Hf178–F262": 2.28}, "broken_bonds_angstrom": {"Ga2–O91": 2.62, "Zn57–O193": 2.5, "O89–Hf173": 3.03, "Hf172–O242": 3.33}}]}}, "charges_tried_and_not_held_with_the_passivant": {"r²SCAN": {"0": "an electron lay in the stack's own empty states, wholly or in part"}}, "run_times": ["r²SCAN relaxation in our DFT code, 26 runs (259 to 261 atoms): 140 to 668 s each on 16 vCPUs (AMD EPYC, Intel Xeon, Intel Xeon 6975P-C).", "search of the defect's forms with the learned potential PET-MAD, 4 runs (259 to 261 atoms): 162 to 289 s each on 16 vCPUs (AMD EPYC, Intel Xeon).", "r²SCAN single point with a search for lower states in our DFT code, 4 runs (259 to 261 atoms): 181 to 201 s each on 32 vCPUs (AMD EPYC).", "r²SCAN rough single points on the proposed forms in our DFT code, 8 runs (259 to 261 atoms): 141 to 245 s each on 16 vCPUs (AMD EPYC, Intel Xeon).", "relaxations with a learned potential, and not DFT, 6 runs (259 to 261 atoms): 9 to 17 s each on one shared H100.", "HSE06 relaxation in our DFT code, 3 runs (260 to 261 atoms): 405 to 465 s each on 32 vCPUs (AMD EPYC).", "HSE06 single point with a search for lower states in our DFT code, 2 runs (260 to 261 atoms): 1,134 to 3,627 s each on 32 vCPUs (AMD EPYC, AMD EPYC 9755).", "HSE06 relaxation in our DFT code, 2 runs (259 atoms): 26 to 63 s each on one H200.", "HSE06 relaxation in our DFT code (259 atoms): 25 s on one H100.", "HSE06 single point with a search for lower states in our DFT code, 2 runs (259 atoms): 59 to 62 s each on one H200.", "HISS single point with a search for lower states in our DFT code (259 atoms): 78 s on one H200.", "HISS single point with a search for lower states in our DFT code, 2 runs (260 to 261 atoms): 1,857 to 2,599 s each on 32 vCPUs (Intel Xeon).", "HISS single point with a search for lower states in our DFT code (259 atoms): 101 s on one H100.", "TASK single point with a search for lower states in our DFT code, 3 runs (259 to 260 atoms): 168 to 363 s each on 32 vCPUs (AMD EPYC).", "r²SCAN displacements of hydrogen in our DFT code (261 atoms): 922 s on 16 vCPUs (AMD EPYC 9755)."]}